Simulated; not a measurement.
{"formula": "MgRhGa", "space_group": "I4mm", "property": "magnetic ground state among collinear orders", "method": {"name": "r²SCAN", "program": "dft", "known_error": "On metals with no moment on V to Ni or in an f shell in our tests, it told rightly whether a magnet has a net moment or is an antiferromagnet in 4 of 7, gave moments to 7 of 18 that have no magnetic order, and made weak magnets' moments several times too large. Its competing phases and elements may have used any of our builds. Put on one zero, their energies agreed within 0.13 meV per atom in nine of ten, but about one magnetic run in fifty ended in another state."}, "notes": ["The moments are spins alone, and a site's is that within a sphere whose radius is about 0.4 of its atom's shortest bond.", "The polarisation is averaged over about 0.1 eV."], "caution": "Some of these results are doubtful; see the notes after them.", "structure": {"cell": {"a": 3.154, "c": 9.226}, "sites": [["Mg", "2a", 0, 0, 0], ["Rh", "2a", 0, 0, 0.3265], ["Ga", "2a", 0, 0, 0.6917]], "relaxed_in": "r²SCAN", "starting_structure": "a calculated one from the Alexandria database"}, "values": {"magnetic_order": "ferromagnetic", "kind_of_order_is_decided_in_this_method": true, "net_moment_μB_per_formula_unit": 0.25, "magnetisation_T": 0.065, "site_moments_μB": {"Rh": 0.26}, "spin_polarisation_at_fermi_level_percent": 19, "list_of_orders": [{"order": "parallel spins", "energy_meV_per_magnetic_atom": 0}, {"order": "no moments", "energy_meV_per_magnetic_atom": 7.6}]}, "ground_state": {"method": "r²SCAN", "program": "dft", "energy_above_hull_meV_per_atom": 67}, "notes_on_the_results": {"notes": ["By their coarse meshes of k-points, the list's energies can be several meV off.", "DFT often gives a metal weak moments that the real one lacks, so this one's may not be real.", "This is the lowest state found from five collinear starts. The list's distances and energies, per Rh, are from rougher runs with fewer k-points, on the structure relaxed from parallel spins. With the two compared states relaxed and with the full k-points, the best other state lies 8.8 meV per Rh higher."]}}